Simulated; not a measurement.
{"formula": "In2AsP", "space_group": "I-42d", "property": "Seebeck coefficient against doping and temperature", "of": {"carriers": "holes"}, "method": {"name": "Boltzmann equation at a constant relaxation time, on r²SCAN's bands with spin–orbit coupling and without rVV10", "program": "The DFT code and BoltzTraP2 26.3.1", "known_error": "In our tests on 18 doped crystals with gaps under 1 eV in r²SCAN, it missed 76 measured coefficients by 24 μV/K in the median, and nine in ten by under 100."}, "notes": ["BoltzTraP2 interpolated the bands from 170 k-points that symmetry leaves distinct, and misses further points near the edges by about 2 meV.", "The undoped values hang on the gap, and the coefficient above all on the assumption that electrons and holes have the same relaxation time. At 300 and 600 K they hold only for a perfect crystal, since a real one's defects can outnumber so few carriers. At 300 K the coefficient can be tens of μV/K off, since the sums count no state over 18 kT from the Fermi level.", "Each mass is that of one parabolic band with as many holes and the same conductivity or Seebeck coefficient. Those are of the holes alone, and count the undoped crystal's own among them.", "The values without an axis are for grains of all orientations side by side.", "While one sign of carrier conducts, the coefficient depends on how the relaxation time changes with energy, and not on its length. The second set of values has scattering in proportion to the density of states, which in doped crystals missed measurements by more, nearly always falling short, and sometimes had the wrong sign.", "Doping only moves the Fermi level in the static crystal's bands, which is crude at 10²¹ per cm³. Phonon drag and polarons are left out, and whether the crystal can be so doped or so heated isn't calculated."], "caution": "Some of these results are doubtful; see the notes after them.", "values": {"net_doping_per_cm3": [1e+18, 1e+19, 1e+20, 1e+21], "seebeck_coefficient_microvolt_per_K": {"300 K": [467, 275, 120, 45], "600 K": [574, 391, 212, 85], "900 K": [106, 448, 273, 118]}, "seebeck_coefficient_with_scattering_by_density_of_states_microvolt_per_K": {"300 K": [387, 202, 63, 26], "600 K": [-2, 296, 134, 49], "900 K": [-340, -99, 180, 69]}, "seebeck_coefficient_by_axis_microvolt_per_K": {"a": {"300 K": [467, 275, 120, 46], "600 K": [574, 392, 212, 85], "900 K": [106, 449, 274, 118]}, "c": {"300 K": [466, 275, 121, 45], "600 K": [574, 391, 211, 84], "900 K": [106, 447, 272, 117]}}, "conductivity_over_relaxation_time_1e18_per_ohm_m_s": {"300 K": [0.055, 0.54, 5.1, 48], "600 K": [0.051, 0.51, 5.0, 48], "900 K": [0.11, 0.5, 4.9, 47]}, "conductivity_over_relaxation_time_by_axis_1e18_per_ohm_m_s": {"a": {"300 K": [0.054, 0.54, 5.1, 48], "600 K": [0.051, 0.5, 4.9, 48], "900 K": [0.11, 0.5, 4.8, 47]}, "c": {"300 K": [0.056, 0.55, 5.2, 48], "600 K": [0.052, 0.51, 5.0, 48], "900 K": [0.11, 0.5, 4.9, 47]}}, "undoped_seebeck_coefficient_microvolt_per_K": {"300 K": -745, "600 K": -354, "900 K": -220}, "undoped_seebeck_coefficient_with_scattering_by_density_of_states_microvolt_per_K": {"300 K": -890, "600 K": -422, "900 K": -266}, "undoped_seebeck_coefficient_by_axis_microvolt_per_K": {"a": {"300 K": -745, "600 K": -354, "900 K": -221}, "c": {"300 K": -744, "600 K": -353, "900 K": -220}}, "undoped_conductivity_over_relaxation_time_1e18_per_ohm_m_s": {"300 K": 2.7e-05, "600 K": 0.016, "900 K": 0.17}, "undoped_conductivity_over_relaxation_time_by_axis_1e18_per_ohm_m_s": {"a": {"300 K": 2.7e-05, "600 K": 0.016, "900 K": 0.17}, "c": {"300 K": 2.7e-05, "600 K": 0.017, "900 K": 0.18}}, "undoped_carriers_of_each_sign_per_cm3": {"300 K": 45000000000000.0, "600 K": 3.3e+16, "900 K": 4.1e+17}, "fermi_level_below_the_valence_band_top_eV": {"300 K": [-0.07, 0.0, 0.09, 0.32], "600 K": [-0.2, -0.08, 0.06, 0.31], "900 K": [-0.36, -0.19, 0.0, 0.29]}, "conductivity_mass_in_electron_masses": {"300 K": [0.51, 0.52, 0.55, 0.59], "600 K": [0.55, 0.56, 0.57, 0.59], "900 K": [0.57, 0.57, 0.58, 0.6]}, "seebeck_mass_in_electron_masses": {"300 K": [0.81, 0.83, 0.97, 1.5], "600 K": [1.0, 1.0, 1.1, 1.5], "900 K": [1.2, 1.2, 1.3, 1.5]}, "highest_power_factor_over_relaxation_time_1e10_W_per_m_K2_s": {"300 K": 10, "600 K": 35, "900 K": 65}, "doping_at_that_power_factor_per_cm3": {"300 K": 7e+20, "600 K": 8e+20, "900 K": 1e+21}, "seebeck_coefficient_at_that_power_factor_microvolt_per_K": {"300 K": 54, "600 K": 95, "900 K": 120}, "with_a_coefficient_of_at_least_100_microvolt_per_K": {"highest_power_factor_over_relaxation_time_1e10_W_per_m_K2_s": {"300 K": 7.9, "600 K": 35}, "doping_at_that_power_factor_per_cm3": {"300 K": 2e+20, "600 K": 7e+20}, "seebeck_coefficient_at_that_power_factor_microvolt_per_K": {"300 K": 100, "600 K": 101}}, "gap_of_these_bands_eV": 0.55}, "structure": {"cell": {"a": 5.984, "c": 11.958}, "sites": [["In", "8d", 0.2606, 0.25, 0.125], ["As", "4a", 0, 0, 0], ["P", "4b", 0, 0, 0.5]], "relaxed_in": "r²SCAN+rVV10", "starting_structure": "a calculated one from the Alexandria database"}, "ground_state": {"method": "r²SCAN+rVV10", "program": "dft", "energy_above_hull_meV_per_atom": 2, "magnetic_order": "none"}, "notes_on_the_results": {"notes": ["The undoped crystal's own electrons and holes change the coefficient by 10 μV/K or more up to 10¹⁸ per cm³ at 600 K and up to 10¹⁹ at 900 K, and the second set's often at heavier doping and lower temperature too. Those values hang on the gap, and on giving electrons and holes the same relaxation time. r²SCAN usually makes a gap too narrow. HSE06 gives these bands a gap of 0.88 eV.", "The bands have a gap of 0.55 eV, against a gap of 0.61 eV without spin–orbit coupling.", "Within 0.3 eV of their top, the valence bands have maxima at Γ (one valley, shared by 2 bands) and at Γ (one valley, 0.22 eV lower).", "The highest power factor is sought among the dopings of 10¹⁷ to 10²¹ per cm³ that give the coefficient the carriers' own sign, and leave the Fermi level within 0.5 eV of the gap. At 300 and 600 K its coefficient is under 100 μV/K in size, so the carriers' own conduction of heat would leave a poor thermoelectric.", "The remaining notes are on the crystal's structure and ground state.", "At its size, the gap in r²SCAN+rVV10 is typically 20 to 40% too narrow, by our tests, and can be under half the real one."]}, "run_times": {"this_property": ["r²SCAN single point, 2 runs (8 atoms): 8 s (75 k-points) and 11 s (200 k-points) on 4 vCPUs (AMD EPYC).", "r²SCAN single point with band energies, 2 runs (8 atoms, 147 k-points): 8 s (bands at 3 k-points) and 22 s (bands at 70 k-points) on 4 vCPUs (AMD EPYC).", "r²SCAN+SOC single point with band energies, 4 runs (8 atoms, 5×5×5 k-mesh): from 15 s (bands at 27 k-points) to 26 s (bands at 73 k-points) on 16 vCPUs (AMD EPYC), summing to 82 s.", "BoltzTraP2, band interpolation and Boltzmann transport (8 atoms, 12 bands, 170 irreducible k-points): 7 s on 4 vCPUs (AMD EPYC).", "BoltzTraP2, band interpolation and search for valleys (8 atoms, 12 bands, 170 irreducible k-points): 10 s on 4 vCPUs (AMD EPYC).", "Together these used 26 vCPU-minutes."]}}